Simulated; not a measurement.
{"formula": "La6TeBr8", "space_group": "R-3", "property": "plasma frequency and Fermi velocity", "method": {"name": "r²SCAN+rVV10", "program": "The DFT code and BoltzTraP2 26.3.1", "known_error": "In our tests on 28 metals, its plasma frequencies missed the measured ones by 13% in the median and were mostly too high, most of all in the magnets Fe and FeSn, at 1.7 and 2.6 times the measured."}, "notes": ["BoltzTraP2 interpolated the bands from 1693 irreducible k-points. The sums over the Fermi surface are at 300 K, without spin–orbit coupling. The plasma frequency is Drude's, unscreened. All electrons are taken to have one mean free path λ, which isn't calculated. Correlations that make electrons heavier are left out."], "structure": {"cell": {"a": 7.464, "c": 30.187}, "sites": [["La", "18f", -0.0031, 0.3452, 0.0575], ["Te", "3a", 0, 0, 0], ["Br", "6c", 0, 0, 0.3342], ["Br", "18f", 0.0027, 0.6781, 0.1175]], "relaxed_in": "r²SCAN+rVV10", "starting_structure": "a calculated one from the Alexandria database"}, "values": {"plasma_frequency_eV": 2.7, "rms_fermi_velocity_1e5_m_per_s": 4.31, "resistivity_times_mean_free_path_1e-16_ohm_m2": 30.7, "lowest_plasma_frequency_eV": 0.23, "highest_plasma_frequency_eV": 3.31, "resistivity_times_mean_free_path_along_best_axis_1e-16_ohm_m2": 20.6, "resistivity_times_mean_free_path_along_worst_axis_1e-16_ohm_m2": null}, "ground_state": {"method": "r²SCAN+rVV10", "program": "dft", "energy_above_hull_meV_per_atom": 69, "magnetic_order": "none"}, "notes_on_the_results": {"notes": ["The plasma frequency is 3.31 eV in the ab plane and 0.23 along c, with a root mean square of 2.70. On their own k-mesh, these sums have 0.49 states per eV and atom at the Fermi level.", "The resistivity times λ is 20.6 × 10⁻¹⁶ Ω m² in the ab plane and 3500 along c, with a harmonic mean of 30.7. A product of over 999 isn't given as a value, since it is only rough, and the k-mesh's noise can make it far too low."]}, "run_times": {"this_property": ["r²SCAN+rVV10 single point with band energies, 10 runs (15 atoms, 108 k-points): from 21 s (bands at 35 k-points) to 2.1 min (bands at 847 k-points) on 16 vCPUs, summing to 11 min.", "BoltzTraP2, band interpolation and Boltzmann transport, 5 runs (15 atoms, 9 bands): from 3 s (35 irreducible k-points) to 13 s (1,693 irreducible k-points) on 4 vCPUs (AMD EPYC), summing to 26 s.", "Together these used 2.9 vCPU-hours."]}}